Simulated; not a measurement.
{"formula": "NiPd3Te2", "space_group": "Ibam", "property": "relaxed structure and formation energy", "method": {"name": "r²SCAN", "program": "our DFT code", "known_error": "On compounds other than oxides and halides in our tests, it missed measured formation enthalpies by 0.06 eV per atom and volumes by 1.6% on average. Its competing phases and elements may have used any of our builds. Put on one zero, their energies agreed within 0.13 meV per atom in nine of ten, but about one magnetic run in fifty ended in another state."}, "notes": ["A learned potential took the relaxation's first steps, and DFT finished it. No distortion of lower symmetry was looked for, except any that an order of spins or orbitals brings, so the crystal may be unstable against one.", "The values with spin–orbit coupling rest on a further run, with no atom moved. All the others leave it out. In our tests on six compounds, our DFT code and VASP differed by 0.01 eV per atom on average in the coupling's effect on the formation energy.", "The hull is built from a list of measured and predicted phases of these elements, in the same method. Most of those were relaxed by a learned potential and then loosely by DFT, which in a few left the potential's cell as it was.", "In our tests the cohesive energies of 22 transition metals missed by 0.4 eV per atom on average, and a compound carries its elements' errors in proportion.", "The states at the Fermi level are averaged over about 0.1 eV.", "A label such as Pd1 counts that element's sites, in the structure's order.", "The formation energy is relative to ferromagnetic fcc Ni, fcc Pd (ferromagnetic in r²SCAN, unlike the real metal; the moments lower that metal by about 10 meV per Pd atom) and trigonal Te.", "Our list of phases has no other structure of this formula, so none was compared."], "values": {"formation_energy_eV_per_atom": -0.216, "energy_above_hull_meV_per_atom": 115, "cohesive_energy_eV_per_atom": 3.8, "band_gap_eV": 0.0, "states_at_fermi_level_per_eV_per_atom": 0.67, "unenhanced_sommerfeld_coefficient_mJ_per_K2_per_mol_of_atoms": 1.57, "density_g_per_cm3": 9.71, "volume_Å3_per_atom": 18.05, "magnetic_order": "none", "formation_energy_with_spin_orbit_eV_per_atom": -0.204, "band_gap_with_spin_orbit_eV": 0.0, "states_at_fermi_level_with_spin_orbit_per_eV_per_atom": 0.68, "dimensions_of_bonding": 3, "is_polar": false, "nearest_neighbours_Å": {"Ni–Te": 2.62, "Ni–Pd": 2.65, "Pd–Te": 2.74}, "neighbours": {"Ni": "4 Te at 2.62 Å, 6 Pd (4 at 2.65 and 2 at 3.06 Å) and 2 Ni at 2.85 Å [NiTe₄ tetrahedron, angles 100 to 115°]", "Pd1": "4 Te at 2.75 Å, 6 Pd (2 at 2.85 and 4 at 2.88 Å) and 2 Ni at 3.06 Å [PdTe₄ tetrahedron, angles 105 to 118°]", "Pd2": "2 Ni at 2.65 Å, 5 Te (2 at 2.74, 2 at 2.86 and 1 at 3.38 Å) and 2 Pd at 2.88 Å [1 more Te at 3.48 Å]", "Te": "2 Ni at 2.62 Å and 7 Pd (6 at 2.74 to 2.86 and 1 at 3.38 Å)"}, "lowest_mixture_of_other_formulas": [{"formula": "Pd3Te2", "space_group": "R32", "share_of_atoms": 0.833, "formation_energy_eV_per_atom": -0.398, "structure_is_from": "OQMD"}, {"formula": "Ni", "share_of_atoms": 0.167}], "energy_above_that_mixture_meV_per_atom": 115}, "structure": {"cell": {"a": 6.116, "b": 12.403, "c": 5.71}, "sites": [["Ni", "4a", 0, 0, 0.25], ["Pd", "4b", 0.5, 0, 0.25], ["Pd", "8j", 0.2171, 0.145, 0], ["Te", "8j", 0.2304, 0.8643, 0]], "relaxed_in": "r²SCAN", "before_relaxation": {"source": "a calculated one from the Alexandria database", "space_group": "Ibam", "cell": {"a": 6.084, "b": 12.589, "c": 5.767}, "sites": [["Ni", "4a", 0, 0, 0.25], ["Pd", "4b", 0.5, 0, 0.25], ["Pd", "8j", 0.2212, 0.1464, 0], ["Te", "8j", 0.2319, 0.8632, 0]]}}, "notes_on_the_results": {"notes": ["Through its 4 Te, Ni shares edges with 2 Ni and 6 Pd, and corners with 16 Pd. Through its 4 Te, Pd1 shares edges with 2 Ni and 6 Pd, and corners with 4 Ni and 12 Pd (Pd–Te–Pd 122 to 129°). Through its 5 Te, Pd2 shares edges with 2 Ni and 10 Pd, and corners with 6 Ni and 10 Pd (Pd–Te–Pd 122 to 176°).", "No lower state came from starting with parallel or opposed spins."]}, "run_times": {"relaxation_and_ground_state": ["The learned potential PET-OMat, first guess at the structure, which DFT may not use (12 atoms): 10 s on 4 vCPUs (AMD EPYC).", "Our DFT code, r²SCAN single point, 7 runs (12 atoms): from 15 s (144 k-points, light settings) to 89 s (144 k-points, spin-polarised, light settings) on 4 vCPUs (Intel Xeon), summing to 5.8 min.", "Our DFT code, r²SCAN single point, 5 runs: from 19 s (12 atoms, 432 k-points) to 74 s (24 atoms, 72 k-points, spin-polarised, light settings) on 16 vCPUs (Intel Xeon), summing to 3.6 min.", "Our DFT code, r²SCAN relaxation (12 atoms, 200 k-points, 6 steps): 17 s on 16 vCPUs (Intel Xeon).", "Our DFT code, r²SCAN single point with band energies (12 atoms, 240 k-points, bands at 171 k-points): 25 s on 16 vCPUs (Intel Xeon).", "Our DFT code, r²SCAN single point with density of states (12 atoms, 5×5×5 k-mesh, 10×10×10 k-mesh for the density of states): 11 s on 16 vCPUs (Intel Xeon).", "Our DFT code, r²SCAN+SOC single point with density of states (12 atoms, 5×5×5 k-mesh, 10×10×10 k-mesh for the density of states): 74 s on 16 vCPUs (Intel Xeon).", "Together these used 1.9 vCPU-hours."]}}